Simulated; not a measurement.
{"material": "amorphous Ga₂₂Ge₁₅Se₆₃", "nominal_atomic_percent": {"Ga": 22.0, "Ge": 15.0, "Se": 63.0}, "how_its_cells_were_made": "A learned potential (a NEP) cooled 6 melts of about 100 atoms (starting temperature 1200 K) at 0.7 K/ps, under 0.3 GPa, and another, PET-MAD, annealed them. VASP, in r²SCAN+rVV10 without spin, then relaxed each glass's atoms and volume at 0 K. The melts were cooled under a load, which was chosen to bring six trial glasses near their measured densities. So fast a quench leaves more disorder than a real glass has, and the composition may really crystallise or unmix.", "cell": "Number 1 of 6. One cell's values scatter about the glass's.", "atoms_in_the_cell": {"Ga": 22, "Ge": 15, "Se": 63}, "structure": {"method": "A learned potential's quench, last relaxed in r²SCAN+rVV10 by our DFT code.", "cubic_cell_side_angstrom": 14.101, "positions_angstrom": {"Ga": [[6.6, 4.83, 11.5], [2.18, 7.36, 7.91], [11.61, 8.85, 9.46], [5.79, 13.34, 11.35], [6.59, 8.58, 12.09], [2.82, 4.4, 6.54], [9.51, 2.58, 2.69], [8.67, 1.54, 12.73], [8.58, 9.89, 1.01], [13.49, 11.8, 8.13], [12.1, 5.06, 3.92], [10.72, 6.73, 6.17], [2.7, 12.49, 4.98], [3.51, 5.83, 3.01], [7.52, 1.1, 4.41], [14.02, 0.06, 4.55], [13.16, 1.39, 7.97], [11.96, 8.22, 2.01], [12.34, 3.41, 10.91], [13.36, 5.11, 8.69], [4.56, 4.34, 9.03], [6.37, 8.41, 3.5]], "Ge": [[11.0, 14.09, 10.4], [7.74, 6.91, 9.28], [5.44, 1.68, 13.35], [2.76, 11.97, 13.1], [3.97, 7.46, 11.2], [9.03, 11.01, 4.44], [11.76, 11.81, 2.87], [0.38, 5.05, 1.37], [8.79, 11.27, 10.83], [2.85, 0.02, 1.28], [6.04, 13.21, 5.87], [0.45, 9.87, 11.19], [11.54, 3.46, 0.07], [3.24, 9.1, 5.07], [6.31, 4.6, 4.62]], "Se": [[6.72, 1.23, 6.66], [4.62, 8.18, 13.34], [13.85, 3.07, 0.05], [0.67, 5.74, 6.82], [8.79, 8.13, 6.37], [12.98, 1.03, 11.45], [7.09, 2.91, 2.83], [3.8, 3.8, 4.38], [7.63, 10.61, 12.83], [12.33, 7.45, 4.35], [1.46, 9.98, 13.32], [0.6, 1.04, 9.81], [10.66, 4.43, 12.26], [13.01, 10.34, 1.62], [2.63, 5.43, 0.82], [9.21, 1.51, 10.4], [7.94, 11.74, 6.39], [13.11, 6.72, 0.47], [2.86, 10.74, 3.45], [4.61, 1.37, 11.2], [0.33, 12.16, 5.82], [3.19, 2.66, 8.11], [0.13, 4.8, 10.84], [12.77, 13.91, 2.54], [9.88, 7.99, 0.82], [4.14, 5.04, 11.38], [6.3, 9.86, 1.64], [10.33, 1.36, 0.39], [4.11, 11.66, 11.2], [6.99, 13.93, 13.5], [10.74, 12.25, 11.82], [7.15, 3.43, 13.4], [0.68, 11.98, 10.14], [2.06, 7.29, 4.17], [4.29, 6.19, 7.47], [12.52, 8.83, 11.65], [10.44, 4.47, 5.49], [13.99, 2.01, 5.89], [10.59, 4.62, 1.94], [6.12, 13.39, 3.55], [12.91, 9.59, 7.67], [11.3, 6.57, 8.59], [0.14, 4.14, 3.52], [11.72, 3.23, 8.56], [9.32, 11.98, 2.19], [8.12, 6.7, 11.82], [5.91, 6.18, 2.64], [8.8, 8.53, 4.05], [11.59, 13.53, 8.12], [2.36, 9.58, 7.21], [11.28, 11.11, 5.08], [4.03, 2.09, 1.06], [7.01, 4.22, 9.22], [5.51, 8.97, 5.59], [5.66, 8.49, 9.78], [1.75, 7.68, 10.35], [9.9, 0.96, 4.3], [4.22, 12.28, 0.84], [1.3, 13.81, 13.61], [4.03, 12.65, 6.93], [7.29, 12.61, 9.62], [2.28, 0.46, 3.63], [9.26, 9.55, 9.33]]}}, "density": {"method": "The volume that VASP's r²SCAN+rVV10 gave after the learned potential's quench.", "known_error": "It was about 4% under the measured density in 32 chalcogenide glasses and films.", "g_per_cm3": 4.5}, "thermal_conductivity": {"method": "Calculated by the harmonic theory of Allen and Feldman, in r²SCAN+rVV10 without spin, by our plane-wave PAW DFT code. That relaxed the cell's atoms again at its volume, to 0.003 eV/Å, and found its force constants by perturbation theory, at 420 eV and Γ. They were interpolated to 4×4×4 wavevectors, with the long-ranged forces of the Born charges. A mode's diffusivity sums its couplings to the others by the heat flux, and we gave that sum's delta function a Gaussian's standard deviation of 0.45 meV, which is four spacings of the lower half of the modes. The modes have Bose–Einstein statistics, and the structure is frozen at every temperature. Anharmonicity, the long free paths of sound waves, any electrons' heat and a film's interfaces are left out.", "known_error": "It usually reads low, and it failed its check on changes. For about 35 chalcogenide glasses and films at room temperature, it gave a median of about 0.75 of the measured value, and 0.6 to 1.15 for eight in ten. Most bulk selenides read about 0.7, as did Ge₂Sb₂Te₅, the best-measured film, while one laboratory's films and two Te-rich glasses mostly read high. It followed the changes among bulk Ge–Ga–Se glasses, but among like tellurides it did worse than assuming none. Other temperatures are unchecked, and many such glasses soften or crystallise below 600 K.", "at_300_k_w_per_m_k": 0.183, "along_x_y_and_z_at_300_k_w_per_m_k": [0.194, 0.195, 0.161], "by_temperature_w_per_m_k": {"100 K": 0.157, "150 K": 0.171, "200 K": 0.178, "250 K": 0.181, "300 K": 0.183, "400 K": 0.185, "500 K": 0.186, "600 K": 0.187}}, "dielectric_response": {"method": "Perturbation theory in r²SCAN+rVV10 by our DFT code, on one shifted k-point, with the ions' part from the harmonic modes at Γ. One soft mode can dominate that part in a cell.", "known_error": "These weren't checked against measurements, and defect levels in a quenched cell's gap can inflate them. In 99 chalcogenide cells the electronic constant was a median 6% above that of a method in VASP, and the static one 9%.", "electronic_dielectric_constant": 6.62, "static_dielectric_constant": 10.3, "mean_born_charges_e": {"Ga": 2.44, "Ge": 2.44, "Se": -1.43}}, "run_times": ["r²SCAN+rVV10 relaxation, perturbation theory with a field and Allen–Feldman sums in our DFT code (100 atoms): 2,878 s on 16 vCPUs (AMD EPYC)."]}